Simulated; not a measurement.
{"formula": "MnMoO4", "space_group": "P2/c", "property": "the electronic and static permittivities, Born charges and optical vibrations at Γ", "method": {"name": "the dielectric response, starting from the crystal as relaxed in PBE0", "program": "our DFT code", "run_in": "PBE0", "as_run": ["Our DFT code calculated the response to a field and the vibrations at Γ by perturbation theory in PBE0, for the relaxed crystal, in its magnetic order. The force constants come from a coarser k-mesh than usual, on which soft polar vibrations come out too soft."], "by_quantity": ["birefringence: PBE0, of the electrons alone, at long wavelengths; in size", "refractive index: PBE0, of the electrons alone, at long wavelengths"], "in_general": "Perturbation theory gives the electronic permittivity and, except in most magnets, the Born charges. Where it can't take the ground state's functional, another stands in. Harmonic vibrations give the ions' part. Against measurements, r²SCAN's electronic permittivity was typically 5% off (HSE06's 2%), at worst 31% high or 66% low, and the top frequency 3%. Across 120 crystals, r²SCAN's static permittivity was typically 4% off below 20, and 21% above. Our DFT code gives the electrons' response and force constants. A repeat uses VASP. Our own scripts take slopes where runs give only forces or Berry phases, impose symmetry and sum rules, find the modes, and apply Gonze and Lee's formulas.", "caveats": ["This is the dense wolframite form. The usual form is in C2/m, and is calculated apart."]}, "notes": ["Our DFT code calculated the response to a field and the vibrations at Γ by perturbation theory in PBE0, for the relaxed crystal, in its magnetic order. The force constants come from a coarser k-mesh than usual, on which soft polar vibrations come out too soft."], "values": {"electronic_permittivity": 5.1, "static_permittivity": 17.2, "refractive_index": 2.259, "birefringence": 0.215, "lowest_optical_vibration_at_Γ_in_cm⁻¹": 89, "highest_vibration_at_Γ_without_the_longitudinal_shift_in_cm⁻¹": 886, "highest_vibration_at_Γ_with_the_longitudinal_shift_in_cm⁻¹": 920}, "structure": {"cell": {"a": 4.812, "b": 5.794, "c": 4.93, "beta": 90.64}, "sites": [["Mn", "2e", 0, 0.1926, 0.25], ["Mo", "2f", 0.5, 0.6867, 0.25], ["O", "4g", 0.2514, 0.1276, 0.6023], ["O", "4g", 0.2891, 0.3975, 0.0516]], "relaxed_in": "PBE0", "starting_structure": "a calculated one from the Materials Project"}, "notes_on_the_results": {"notes": ["Electronic permittivity ε∞, with the ions held: 4.58 along b, and from 5.19 to 5.55 in the plane of a and c, with a mean of 5.10. Well below the gap and above the vibrations, the mean gives a refractive index of 2.259, and the birefringence is 0.215.", "Born charges in e, as means over directions: Mn +2.84 (principal values +2.48, +2.63 and +3.40), Mo +6.10 (principal values +5.34, +5.50 and +7.45), O1 −2.13 (principal values −4.14, −1.32 and −0.92), O2 −2.34 (principal values −3.97, −2.09 and −0.96).", "Static permittivity, with the ions free and the cell held: 12.9 along b, and from 17.5 to 21.1 in the plane of a and c, with a mean of 17.2. Of the 12.1 that the ions add to the mean, 2.10 comes from the vibration at 134 cm⁻¹ (kinetic energy 56% O and 37% Mn), 2.05 from that at 196 cm⁻¹ (60% Mn and 35% O) and 1.93 from that at 270 cm⁻¹ (80% O and 18% Mn). The polar vibrations' mean frequency, weighted by what each adds and taken over inverse squares, is 207 cm⁻¹.", "Optical vibrations at Γ, without the longitudinal shift, run from 89 to 886 cm⁻¹, and number 33. The lowest one's kinetic energy is 64% Mo, 21% Mn and 15% O, and the highest one's 92% O. With the field that a long polar wave brings, the highest frequency in any direction is 920 cm⁻¹, and that vibration's kinetic energy is 79% O and 21% Mo."]}, "run_times": {"this_calculation": ["Our DFT code, PBE0 DFPT Γ-point phonons with their ground state (24 atoms, 18 k-points, spin-polarised): 39 min on 32 vCPUs (AMD EPYC).", "Our DFT code, PBE0 single point (24 atoms, 18 k-points, spin-polarised): 38 s on 16 vCPUs (AMD EPYC).", "Our DFT code, PBE0 DFPT permittivity and Born charges with their ground state (24 atoms, 18 k-points, spin-polarised): 12 min on 32 vCPUs (Intel Xeon).", "Together these used 27 vCPU-hours."]}}